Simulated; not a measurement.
{"material": "amorphous SiO₂/largely crystalline HfO₂ with an oxide layer of 75% Tb and 25% Ca", "family": "dipole layers between amorphous silica and largely crystalline hafnia", "design": {"dopant": "Tb", "codopant": "Ca", "share": 25}, "added_cations_1e14_per_cm2": {"Ca": 1.81, "Tb": 5.44}, "method": "Learned potentials made this structure. NEP89 quenched the two films, and PET-MAD relaxed them, and then, with every mass set to 25 u, melted the middle of the stack at 5000 K, held it at 3200 K for 4.5 ps, cooled it to 1400 K in 9 ps and then to 100 K, and relaxed it. r²SCAN in our DFT code at 500 eV (PAW, Γ point, dipole correction) then relaxed it for up to 12 steps, towards 0.12 eV/Å. Atoms tagged 0 stayed where the potentials put them, and those tagged 2 moved as one body. The undoped stacks' and crystalline oxides' values were calculated beforehand in our DFT code, with the same PAW files. A threshold shift is the vacuum step of a blank, which is the same stack with a layer of HfO₂, less this stack's. The learned potential is poor for open 4f shells, so it melted Y in place of Tb, and only the DFT relaxation tells the two apart. There Tb is trivalent, with its 4f electrons held in the core, so their levels are left out of the gap.", "check_against_measurements": "This method missed its check: for six elements, differences between mean shifts were 0.32 V off, where 0.25 was allowed and predicting no change gives 0.44. That supports a large change's direction, and not its size. The other quantities are unchecked. No measured shift was compared for Ca. No measured shift was compared for Tb.", "limits": "There is no silicon channel, gate metal or fixed charge, and the layer was put at the interface by hand. The potentials have no explicit long-range electrostatics. PET-MAD's energies favour large dipoles more than r²SCAN's do, so it probably exaggerates differences between layers. The slab's free faces can set its gap. The melt's height is fixed by an assumed volume for each oxide, which the added thickness mostly repeats.", "note": "This is one small glass. Its step scatters from glass to glass by 0.6 to 1.2 V, depending on the layer, so only the mean of many is a prediction. A state's shares are as our DFT code divides it among the atoms, and another division would give other shares.", "caution": "Some of these results are doubtful; see the notes after them.", "zero_of_the_shifts": "The blank only adds HfO₂ to HfO₂, which should shift nothing, yet its vacuum step lies 0.26 ± 0.05 V from that of the stack with no layer, for an unknown cause. So the zero of these shifts is unsure by about that much, and those from the blank were mostly more negative than the measured ones.", "threshold_shift_of_all_cells_V": {"mean": -0.544, "standard_error": 0.074, "cells": 127, "mean_from_the_stack_with_no_layer": -0.282}, "r2SCAN": {"vacuum_step_hafnia_less_silica_eV": -1.8, "slab_gap_eV": 3.954, "highest_filled_state_shares": {"O": 0.94, "Si": 0.04, "Hf": 0.0, "Tb": 0.0, "Ca": 0.01}, "lowest_empty_state_shares": {"O": 0.4, "Si": 0.0, "Hf": 0.6, "Tb": 0.0, "Ca": 0.0}, "threshold_shift_V": 0.431, "largest_force_left_eV_per_angstrom": 0.052, "dopants": {"Ca": {"effective_coordination_number": 5.21, "oxygen_bond_angstrom": 2.344, "share_of_its_oxygens_on_Si": 0.75, "share_of_its_oxygens_on_Hf": 0.33}, "Tb": {"effective_coordination_number": 5.42, "oxygen_bond_angstrom": 2.29, "share_of_its_oxygens_on_Si": 0.57, "share_of_its_oxygens_on_Hf": 0.52}}, "Si_O_Si_bridges": 40, "oxygens_on_one_Si": 16, "O_O_bonds": 0}, "structure_from_the_learned_potentials": {"cell_angstrom": [10.5, 10.5, 29.0], "elements": "O O Si O O O O Si Si O O Si O O O Si O O Si Si Si O O Si O O O Si O O Si Si O O O O O Si Si O O O Si Si O O Si O O Si O O O O O O O O O Si O Si Si O O O O Si Si O O Si Hf O O O Hf Hf O O O Hf O Hf O Hf Hf O O Hf Hf O O O O Hf O O O O Hf Hf O Hf Hf O O O O O O O O O Hf Hf Hf Hf O O O O O Hf O O Hf O O O O Hf O O O Hf Hf O O O Hf O O O O O Tb Ca Tb Tb O O Tb O O O O O O O Tb Tb Ca", "tags": "1000101110101100011011011111001100111011010100010001010111100101000010001122121211112122222221222112121221121122111212221221111111121222112212211111111111111111111", "positions_angstrom": [[9.568, 2.692, 10.541], [0.514, 7.755, 8.021], [7.578, 5.099, 6.059], [5.448, 2.96, 7.413], [10.111, 0.105, 11.082], [6.96, 9.418, 5.842], [0.416, 5.696, 12.124], [8.019, 2.695, 11.129], [2.633, 0.565, 9.438], [1.35, 4.02, 5.475], [8.424, 9.926, 12.964], [0.034, 3.964, 6.459], [1.283, 1.458, 9.61], [5.351, 1.031, 15.987], [3.249, 5.728, 5.705], [6.077, 6.374, 8.313], [7.47, 6.648, 5.485], [9.789, 6.223, 9.722], [10.221, 1.309, 9.992], [3.808, 7.034, 6.469], [5.721, 4.652, 10.539], [7.087, 3.847, 10.496], [5.039, 7.69, 5.64], [1.309, 2.028, 14.57], [5.108, 7.102, 13.57], [7.426, 1.318, 10.57], [5.028, 4.965, 11.982], [3.95, 8.193, 13.261], [6.71, 7.757, 7.746], [0.316, 5.029, 7.651], [6.869, 0.033, 9.765], [4.608, 0.24, 11.658], [4.504, 6.445, 7.843], [2.979, 3.756, 7.546], [0.619, 3.569, 14.569], [3.079, 0.165, 10.95], [8.419, 5.972, 12.113], [4.164, 3.02, 8.37], [9.699, 6.515, 11.319], [5.447, 10.148, 10.393], [4.05, 3.232, 5.222], [1.895, 6.033, 9.54], [5.555, 2.891, 5.807], [8.935, 9.482, 11.519], [9.461, 0.794, 8.653], [3.743, 1.508, 8.779], [9.966, 0.881, 7.124], [7.912, 9.366, 10.249], [0.534, 10.145, 6.811], [2.902, 4.169, 5.955], [2.411, 9.718, 8.55], [6.013, 6.11, 9.888], [6.595, 4.036, 5.295], [5.057, 1.616, 12.262], [0.008, 2.388, 6.847], [2.894, 7.696, 12.134], [3.043, 8.523, 14.584], [3.418, 5.115, 13.883], [4.569, 9.605, 12.828], [0.559, 6.25, 8.662], [9.084, 4.483, 5.893], [1.52, 8.272, 15.061], [1.488, 8.949, 7.465], [4.518, 3.892, 9.717], [8.576, 0.774, 6.313], [6.12, 1.372, 5.632], [6.996, 5.216, 7.594], [7.029, 0.372, 6.568], [4.968, 5.478, 13.572], [2.605, 8.134, 6.579], [6.599, 0.377, 8.192], [6.583, 7.89, 6.122], [3.905, 1.844, 16.986], [3.101, 8.933, 20.086], [6.453, 5.443, 23.77], [1.534, 0.195, 21.964], [4.344, 3.6, 19.654], [2.645, 8.942, 22.246], [5.566, 3.376, 16.789], [9.311, 3.694, 21.765], [8.262, 6.648, 18.05], [1.415, 3.95, 19.123], [10.413, 5.138, 19.8], [8.813, 3.721, 19.68], [4.011, 1.945, 23.734], [1.837, 8.931, 18.358], [0.059, 0.192, 23.351], [4.064, 0.196, 21.77], [9.26, 1.945, 23.725], [2.648, 1.945, 22.254], [7.895, 5.442, 22.242], [9.258, 5.448, 23.721], [6.455, 8.938, 23.77], [0.297, 7.534, 18.512], [1.202, 1.943, 23.778], [5.31, 0.19, 23.355], [4.062, 3.692, 21.77], [0.6, 10.203, 19.264], [10.386, 2.624, 18.931], [6.781, 3.691, 21.963], [4.128, 6.889, 19.542], [5.308, 7.19, 23.348], [7.899, 3.585, 17.839], [5.309, 3.691, 23.356], [7.897, 1.942, 22.247], [0.693, 4.564, 17.254], [2.634, 2.452, 20.088], [1.532, 3.693, 21.964], [5.555, 8.339, 19.343], [6.364, 10.248, 18.095], [9.309, 7.192, 21.759], [6.781, 0.192, 21.96], [6.017, 6.82, 16.763], [1.219, 6.666, 15.275], [6.768, 4.998, 16.521], [0.056, 3.693, 23.353], [6.89, 1.614, 17.264], [2.645, 5.445, 22.248], [1.201, 5.446, 23.772], [9.313, 0.197, 21.763], [5.282, 5.282, 19.224], [4.059, 7.19, 21.764], [6.454, 1.939, 23.774], [4.719, 10.242, 19.441], [2.665, 2.396, 15.5], [8.063, 1.895, 20.17], [9.291, 0.248, 19.505], [3.032, 7.264, 18.003], [3.385, 0.061, 17.981], [2.792, 5.267, 20.128], [3.156, 3.682, 17.885], [0.056, 7.192, 23.345], [8.408, 8.894, 19.828], [1.528, 7.193, 21.953], [4.012, 8.941, 23.72], [7.895, 8.942, 22.24], [6.997, 8.251, 17.728], [7.931, 1.838, 15.522], [6.779, 7.192, 21.953], [1.203, 8.94, 23.77], [9.368, 6.926, 19.723], [9.26, 8.944, 23.715], [4.01, 5.446, 23.725], [5.158, 1.846, 18.934], [8.429, 8.658, 16.315], [7.944, 5.454, 20.23], [9.749, 2.89, 16.624], [6.185, 2.234, 14.035], [9.214, 10.26, 14.989], [9.293, 4.592, 13.49], [8.097, 2.909, 12.722], [9.887, 8.146, 11.52], [9.886, 6.9, 16.566], [8.668, 5.084, 15.62], [6.074, 4.758, 14.507], [0.281, 1.242, 15.578], [1.535, 1.266, 13.229], [1.196, 8.984, 16.472], [8.774, 0.834, 17.683], [0.378, 8.921, 14.123], [2.499, 5.698, 11.522], [2.308, 4.768, 15.797], [1.42, 9.756, 12.307]]}, "structure_after_r2SCAN": {"cell_angstrom": [10.5, 10.5, 29.0], "elements": "O O Si O O O O Si Si O O Si O O O Si O O Si Si Si O O Si O O O Si O O Si Si O O O O O Si Si O O O Si Si O O Si O O Si O O O O O O O O O Si O Si Si O O O O Si Si O O Si Hf O O O Hf Hf O O O Hf O Hf O Hf Hf O O Hf Hf O O O O Hf O O O O Hf Hf O Hf Hf O O O O O O O O O Hf Hf Hf Hf O O O O O Hf O O Hf O O O O Hf O O O Hf Hf O O O Hf O O O O O Tb Ca Tb Tb O O Tb O O O O O O O Tb Tb Ca", "tags": "1000101110101100011011011111001100111011010100010001010111100101000010001122121211112122222221222112121221121122111212221221111111121222112212211111111111111111111", "positions_angstrom": [[9.546, 2.58, 10.618], [0.514, 7.755, 8.021], [7.578, 5.099, 6.059], [5.448, 2.96, 7.413], [10.082, -0.043, 11.025], [6.96, 9.418, 5.842], [0.419, 5.508, 11.994], [7.959, 2.57, 11.101], [2.638, 0.551, 9.444], [1.35, 4.02, 5.475], [8.348, 9.66, 12.862], [0.034, 3.964, 6.459], [1.283, 1.429, 9.662], [5.254, 0.488, 15.828], [3.249, 5.728, 5.705], [6.077, 6.374, 8.313], [7.47, 6.648, 5.485], [9.753, 6.131, 9.654], [10.217, 1.222, 10.02], [3.808, 7.034, 6.469], [5.766, 4.601, 10.508], [7.084, 3.719, 10.377], [5.039, 7.69, 5.64], [1.236, 1.628, 14.376], [5.089, 6.908, 13.604], [7.394, 1.174, 10.582], [5.124, 4.835, 11.97], [3.896, 7.948, 13.25], [6.71, 7.757, 7.746], [0.316, 5.029, 7.651], [6.844, -0.088, 9.74], [4.571, 0.036, 11.651], [4.504, 6.445, 7.843], [2.979, 3.756, 7.546], [0.564, 3.172, 14.417], [3.075, 0.03, 10.91], [8.429, 5.843, 12.068], [4.164, 3.02, 8.37], [9.7, 6.372, 11.255], [5.448, 9.966, 10.394], [4.05, 3.232, 5.222], [1.899, 6.039, 9.512], [5.555, 2.891, 5.807], [8.911, 9.315, 11.416], [9.461, 0.794, 8.653], [3.743, 1.508, 8.779], [9.966, 0.881, 7.124], [7.913, 9.239, 10.124], [0.534, 10.145, 6.811], [2.902, 4.169, 5.955], [2.411, 9.718, 8.55], [6.046, 6.07, 9.885], [6.595, 4.036, 5.295], [5.004, 1.418, 12.243], [0.008, 2.388, 6.847], [2.91, 7.427, 12.076], [2.918, 8.155, 14.554], [3.415, 4.87, 13.798], [4.453, 9.396, 12.822], [0.559, 6.25, 8.662], [9.084, 4.483, 5.893], [1.358, 7.795, 14.844], [1.488, 8.949, 7.465], [4.494, 3.9, 9.717], [8.576, 0.774, 6.313], [6.12, 1.372, 5.632], [6.996, 5.216, 7.594], [7.029, 0.372, 6.568], [4.963, 5.281, 13.557], [2.605, 8.134, 6.579], [6.599, 0.377, 8.192], [6.583, 7.89, 6.122], [3.78, 1.292, 16.765], [2.897, 8.303, 19.868], [6.266, 4.798, 23.555], [1.347, -0.45, 21.749], [4.173, 3.012, 19.45], [2.458, 8.297, 22.031], [5.459, 2.856, 16.54], [9.124, 3.048, 21.551], [8.081, 5.996, 17.841], [1.261, 3.382, 18.889], [10.256, 4.523, 19.638], [8.689, 3.077, 19.482], [3.824, 1.3, 23.519], [1.659, 8.366, 18.163], [-0.129, -0.454, 23.136], [3.877, -0.45, 21.555], [9.072, 1.299, 23.51], [2.461, 1.299, 22.04], [7.708, 4.797, 22.027], [9.071, 4.802, 23.506], [6.267, 8.293, 23.556], [0.143, 6.966, 18.421], [1.015, 1.298, 23.563], [5.122, -0.456, 23.14], [3.874, 3.047, 21.556], [0.42, 9.636, 19.055], [10.243, 2.074, 18.626], [6.593, 3.045, 21.748], [3.944, 6.298, 19.288], [5.121, 6.544, 23.134], [7.747, 2.995, 17.677], [5.122, 3.046, 23.141], [7.71, 1.296, 22.033], [0.583, 4.154, 17.078], [2.463, 1.844, 19.859], [1.344, 3.048, 21.75], [5.348, 7.772, 19.162], [6.235, 9.705, 17.978], [9.121, 6.546, 21.544], [6.594, -0.454, 21.746], [5.816, 6.34, 16.679], [1.046, 6.176, 14.952], [6.662, 4.546, 16.498], [-0.131, 3.047, 23.139], [6.779, 1.069, 17.081], [2.458, 4.799, 22.033], [1.014, 4.8, 23.557], [9.126, -0.449, 21.548], [5.112, 4.691, 18.967], [3.872, 6.545, 21.549], [6.266, 1.294, 23.56], [4.537, 9.666, 19.23], [2.611, 1.964, 15.276], [7.911, 1.251, 19.944], [9.091, -0.396, 19.265], [2.827, 6.649, 17.748], [3.229, -0.537, 17.748], [2.64, 4.666, 19.92], [3.019, 3.113, 17.685], [-0.131, 6.547, 23.131], [8.207, 8.241, 19.574], [1.341, 6.548, 21.739], [3.824, 8.295, 23.506], [7.708, 8.296, 22.025], [6.88, 7.721, 17.592], [7.831, 1.333, 15.36], [6.592, 6.547, 21.738], [1.016, 8.294, 23.556], [9.176, 6.271, 19.527], [9.073, 8.298, 23.501], [3.822, 4.8, 23.511], [4.983, 1.279, 18.714], [8.306, 8.088, 16.19], [7.765, 4.789, 20.018], [9.61, 2.474, 16.366], [6.103, 2.027, 14.009], [9.117, 9.785, 14.926], [9.319, 4.38, 13.382], [7.968, 2.804, 12.688], [9.902, 8.004, 11.395], [9.821, 6.37, 16.43], [8.575, 4.561, 15.523], [6.019, 4.504, 14.488], [0.22, 0.819, 15.382], [1.464, 0.938, 13.002], [0.882, 8.347, 16.305], [8.646, 0.194, 17.436], [0.316, 8.558, 13.899], [2.519, 5.428, 11.427], [2.266, 4.339, 15.652], [1.394, 9.414, 12.117]]}, "notes_on_the_results": {"known_limit": "Where our DFT code holds a lanthanide's 4f shell in the core, it uses pslibrary's PAW files with an added f projector. That projector was set by agreement with VASP, so a repeat in VASP isn't wholly independent. "}, "run_times": ["melt and quench of 2 cells with the learned potential PET-MAD, 64 runs (163 atoms): 2,043 to 5,479 s each on 4 vCPUs (AMD EPYC, Intel Xeon).", "r²SCAN relaxation in our DFT code, 127 runs (163 atoms): 131 to 1,026 s each on 16 vCPUs (AMD EPYC, Intel Xeon).", "HSE06 single point in our DFT code, 4 runs (163 atoms): 568 to 912 s each on 16 vCPUs (AMD EPYC, Intel Xeon)."]}